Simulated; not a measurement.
{"formula": "NiTiWO6", "space_group": "P-31c", "property": "refractive index and optical absorption", "method": {"name": "r²SCAN+U by independent particles, moved to HSE06's gap, without excitons, local fields, phonons or spin–orbit coupling", "program": "dft", "known_error": "We have no test on magnets, and in our tests on 54 other crystals with direct gaps over 1.2 eV, it missed the refractive index measured below the gap by 3% on average."}, "notes": ["In a magnet one shift for all transitions is crude, and those within an ion's own shell, which colour many such crystals, are missing. If p, d or f levels of W form a band edge, spin–orbit coupling mixes them, which can brighten a weak or forbidden transition, though not one that parity forbids.", "Spin–orbit coupling, which is left out, narrows the band gap by an estimated 0.09 eV, and may move the onsets by as much.", "The onsets share the error of HSE06's gap. In our tests on 44 magnetic insulators of 3d metals, HSE06 missed the measured gap, mostly an edge of absorption, by 0.7 eV on average, and was usually too wide.", "The remaining notes are on the crystal's structure and ground state.", "In our tests on oxides of divalent Mn or Ni, the gap in r²SCAN with a U was mostly too narrow, by up to 1.8 eV.", "r²SCAN+U can choose the wrong magnetic order, or give one to a crystal that really has none."], "values": {"refractive_index_at_long_wavelengths": 2.34, "electronic_permittivity": 5.48, "refractive_index_at_589_nm": 2.44, "refractive_index_at_589_nm_by_polarisation": {"across c": 2.51, "along c": 2.3}, "birefringence_at_long_wavelengths": 0.19, "birefringence_at_589_nm": 0.211, "abbe_number": 17, "onset_of_direct_absorption_at_1_per_μm_eV": 4.0, "onset_above_band_gap_eV": 0.07, "onset_of_direct_absorption_at_10_per_μm_eV": 4.15, "direct_absorption_at_589_nm_per_μm": 0, "efficiency_of_an_ideal_solar_cell_0.5_μm_thick_by_direct_absorption_percent": 0.0}, "structure": {"cell": {"a": 5.035, "c": 8.81}, "sites": [["Ni", "2b", 0, 0, 0], ["Ti", "2c", "1/3", "2/3", 0.25], ["W", "2d", "2/3", "1/3", 0.25], ["O", "12i", 0.0061, 0.3534, 0.6326]], "relaxed_in": "r²SCAN+U (U = 2.4 eV on Ni, 1.4 eV on Ti and 3 eV on W)", "starting_structure": "a calculated one from the Alexandria database"}, "ground_state": {"method": "r²SCAN+U", "program": "dft", "energy_above_hull_meV_per_atom": 91, "magnetic_order": "antiferromagnetic"}, "notes_on_the_results": {"notes": ["Every transition is moved up by 0.89 eV, which makes the least direct gap 3.97 eV, as in HSE06. The band gap in HSE06 is 3.92 eV, and without phonons nothing is absorbed between the two.", "The transition across r²SCAN+U's least direct gap, at M, is forbidden or nearly so: its Kane energy 2|p|²/m is under 0.01 eV. The first transition at that point whose mean Kane energy is 1 eV or more lies 1.77 eV higher.", "The polarisations' onsets lie close together: their spread, from where one reaches 1 per μm to where all do, is 0.03 eV.", "Up to 11 eV, the mean ε₂, smoothed by 0.1 eV, has peaks of 7.6 at 5.1 eV, 7.4 at 5.7 eV, 5.1 at 7.8 eV and 4.4 at 9.1 eV."]}, "run_times": {"this_property": ["HSE06 single point with band energies (18 atoms, 48 k-points, bands at 3 k-points, spin-polarised): 52 s on 16 vCPUs (AMD EPYC).", "r²SCAN+U single point with independent-particle optics (18 atoms, 320 k-points, 157 bands, k·p interpolation between the k-points, spin-polarised): 65 s on 16 vCPUs (AMD EPYC).", "r²SCAN+U single point with independent-particle optics (18 atoms, 320 k-points, 1 k-point for the optics, 57 empty bands, spin-polarised): 40 s on 16 vCPUs (AMD EPYC).", "Together these used 42 vCPU-minutes."]}}